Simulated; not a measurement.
{"formula": "Ba3Nb16O23", "space_group": "Cmmm", "property": "pair of antisites", "of": {"defect": "Ba and Nb on each other's sites", "ends_as": "another defect, in which an exchanged atom lies far from the site that it was given", "charge": 0}, "method": {"name": "r²SCAN supercell, relaxed in a fixed cell", "program": "dft", "known_error": "It wasn't checked against measurement; in our tests larger cells changed it by up to 0.52 eV, and may change it by more where the two atoms aren't neighbours or leave their sites."}, "notes": ["Two nearby atoms of unlike elements, from among Ba and Nb, were exchanged in a supercell of 84 atoms that repeats every 8.3 Å, and all atoms were relaxed in the fixed cell.", "An element's sites are numbered in the order in which the structure lists them."], "caution": "Some of these results are doubtful; see the notes after them.", "structure": {"cell": {"a": 12.492, "b": 20.965, "c": 4.167}, "sites": [["Ba", "2a", 0, 0, 0], ["Ba", "4i", 0, 0.201, 0], ["Nb", "4h", 0.3274, 0, 0.5], ["Nb", "4j", 0, 0.3989, 0.5], ["Nb", "8p", 0.1711, 0.3983, 0], ["Nb", "8q", 0.1667, 0.3048, 0.5], ["Nb", "8q", 0.169, 0.101, 0.5], ["O", "2c", 0.5, 0, 0.5], ["O", "4g", 0.334, 0, 0], ["O", "4h", 0.1596, 0, 0.5], ["O", "4i", 0, 0.4035, 0], ["O", "4j", 0, 0.1032, 0.5], ["O", "4j", 0, 0.2988, 0.5], ["O", "8p", 0.1598, 0.3005, 0], ["O", "8p", 0.1615, 0.0993, 0], ["O", "8q", 0.1665, 0.1996, 0.5]], "relaxed_in": "r²SCAN", "starting_structure": "a calculated one from the Materials Project"}, "values": {"energy_to_exchange_two_nearby_atoms_eV": 7.02}, "ground_state": {"method": "r²SCAN", "program": "dft", "energy_above_hull_meV_per_atom": 0, "magnetic_order": "none"}, "notes_on_the_results": {"notes": ["The cheapest pair is Ba2–Nb5 (3.63 Å), whose exchange takes 7.02 eV.", "The exchanged Nb ends 1.5 Å and the exchanged Ba ends 1.1 Å from the site that it was given, so the energy is that of what the swap turns into, and not of a plain pair of antisites. The distances that shorten by 0.4 Å or more, to under 3.6 Å, are 1 Nb–O from 2.92 to 1.72 Å, 1 Ba–Nb from 4.22 to 3.31 Å, 1 Nb–Nb from 3.66 to 2.89 Å, 4 Nb–O from 2.90 to 2.16 Å, 3 Nb–Nb from 3.66 to 3.11 Å, 3 Nb–Nb from 4.65 to 3.42 Å and 11 more, which may include new bonds. In all, 1 Nb, 1 Ba and 1 O move by 1.1 to 2.7 Å.", "A learned potential (PET-OMat) gave DFT its first guesses. It also pushed the atoms around this pair to look for other minima, and the lowest that it reached in that way led DFT to the form that counts. Also relaxed: Ba2–Nb5 (3.63 Å) from its first guess, 0.68 eV higher; Ba2–Nb4 (4.66 Å) from its first guess, 2.68 eV higher; Ba2–Nb4 (3.66 Å), 2.88 eV higher; Ba2–Nb4 (4.66 Å) from a pushed guess, 3.07 eV higher. Part of that comparison is only on the relaxation's coarser k-points. Further pairs were relaxed only with that potential, which puts Ba1–Nb4 (6.20 Å), another Ba1–Nb4 (6.20 Å), Ba1–Nb5 (3.65 Å) and 8 more higher, though it can misrank them."]}, "run_times": {"this_property": ["The learned potential PET-OMat, relaxations of a supercell with an antisite pair, 2 runs (84 atoms): 35 s (1 defect position) and 2.4 min (13 defect positions) on 16 vCPUs.", "r²SCAN relaxation in a fixed cell, 11 runs (84 atoms, 16 k-points): from 89 s (5 steps) to 9.9 min (spin-polarised, 14 steps) on 16 vCPUs (AMD EPYC), summing to 49 min.", "r²SCAN single point, 8 runs: from 45 s (42 atoms, 240 k-points) to 7.3 min (84 atoms, 120 k-points) on 16 vCPUs (AMD EPYC), summing to 22 min.", "r²SCAN single point (42 atoms, 32 k-points): 37 s on 4 vCPUs (AMD EPYC).", "r²SCAN single point (84 atoms, 120 k-points, spin-polarised): 10 min on 32 vCPUs (AMD EPYC).", "Together these used 25 vCPU-hours.", "Its runs, timed or not, include those on the perfect crystal."]}}